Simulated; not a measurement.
{"formula": "Mg4RhPtIn2", "space_group": "P-6m2", "property": "orbital make-up of the electronic states", "method": {"name": "r²SCAN, with Löwdin's projections of the states", "program": "our DFT code", "known_error": "In our tests on 61 crystals, our DFT code and VASP agreed within 0.05 eV on a centre and 1 point on a share nine times in ten, but another choice of orbitals often changes a share by 10 to 60% of itself, and typically moves a centre by 0.1 eV, or by 0.3 for an early metal's d and 0.7 for a metal's p."}, "notes": ["Our DFT code projects the states on free atoms' orbitals, made orthogonal by Löwdin's method, and our own script averages over energy, so counts and shares are approximate.", "A shell's centre is the mean energy of the middle 80% of its filled states, over all its element's atoms, and its marks are the means around their 10% and 90% points. Its count includes its share of the bonds, so a formally empty shell has one too.", "Energies are from the Fermi level, and states are counted down to −12 eV, or −17 for In 5s and In 5p. A shell may have gaps between its marks, so its centre is a mean and needn't be a level. Weight in a distant band can pull a mark far out, and the centre too.", "Densities of states are of both spins, and are converged to about 5%, except beside narrow peaks and in dips. Those at the Fermi level are averaged over about 0.1 eV, so beside a steep edge they take in its tail.", "The rest of the states lies in shells that aren't named, such as most elements' outer s, or in no orbital, as between the atoms. Most metals' empty p shells aren't projected on, so their neighbours' counts and shares take in part of that weight.", "These states are calculated without spin–orbit coupling, which would split In 5p and Pt 5d."], "values": {"filled_shells": {"Rh 4d": {"electrons_per_atom": 8.8, "centre_eV": -2.11, "lower_mark_eV": -3.4, "upper_mark_eV": -1.0}, "Pt 5d": {"electrons_per_atom": 9.3, "centre_eV": -3.48, "lower_mark_eV": -4.5, "upper_mark_eV": -2.2}, "In 5s": {"electrons_per_atom": 1.4, "centre_eV": -5.88, "lower_mark_eV": -7.9, "upper_mark_eV": -1.8}, "In 5p": {"electrons_per_atom": 2.8, "centre_eV": -2.83, "lower_mark_eV": -5.6, "upper_mark_eV": -0.3}}, "states_at_the_fermi_level_per_eV_per_atom": 0.47, "mean_states_per_eV_per_atom_in_ranges_from_the_fermi_level": {"−1.5 to 0 eV": 0.45, "−0.3 to 0 eV": 0.53, "0 to 0.3 eV": 0.41, "0 to 1.5 eV": 0.25}, "shares_at_the_fermi_level_percent": {"In 5p": 42, "Rh 4d": 14, "Pt 5d": 6, "In 5s": 4, "the rest": 35}, "states_at_the_fermi_level_per_eV_per_atom_of_its_element": {"Rh 4d": 0.53, "Pt 5d": 0.21, "In 5s": 0.069, "In 5p": 0.78}}, "structure": {"cell": {"a": 4.625, "c": 8.39}, "sites": [["Mg", "2g", 0, 0, 0.325], ["Mg", "2h", "1/3", "2/3", 0.1708], ["Rh", "1a", 0, 0, 0], ["Pt", "1d", "1/3", "2/3", 0.5], ["In", "1e", "2/3", "1/3", 0], ["In", "1f", "2/3", "1/3", 0.5]], "relaxed_in": "r²SCAN", "starting_structure": "a calculated one from the Open Quantum Materials Database"}, "ground_state": {"method": "r²SCAN", "program": "our DFT code", "energy_above_hull_meV_per_atom": 23, "magnetic_order": "none"}, "notes_on_the_results": {"notes": ["Within 1.5 eV of the Fermi level the density of states, per eV and atom and averaged over about 0.1 eV, is highest (0.56) at the lower end of that range. Within 1.5 eV of the Fermi level it is lowest (0.16) at +1.15 eV."]}, "run_times": {"this_property": ["Our DFT code, r²SCAN single point with density of states (8 atoms, 405 k-points, 2,048-point k-mesh for the density of states): 52 s on 4 vCPUs (AMD EPYC)."]}}